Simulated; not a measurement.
{"formula": "V2CrNiIr2Al2", "space_group": "P-4m2", "property": "magnetic ordering temperature, exchange couplings and magnons", "method": {"name": "r²SCAN linear response, with a classical Monte Carlo", "program": "The DFT code and UppASD 6.0.2"}, "notes": ["The spins are turned slightly, with all the electrons free to relax, and the energy is mapped on E = −Σ J e·e over pairs of unit vectors, so a positive J favours parallel spins.", "In a ferrimagnet the Curie–Weiss temperature describes only the susceptibility far above the transition, and says little about the transition itself.", "The Curie–Weiss temperature is much rougher than an ordering temperature, and can have the wrong sign where couplings compete.", "A coupling's neighbours are the number of such pairs that an atom of its first site has, on average.", "An element's sites are numbered as they come in the structure.", "The values leave out spin–orbit coupling.", "The remaining notes are on the crystal's structure and ground state.", "r²SCAN puts the magnetic metals Cr, Fe and Co too low in energy beside many of their compounds, so one that has been made can seem unstable, most of all where that element is among its competing phases.", "r²SCAN can give a metal moments that are too large, or that the real one lacks, and can choose the wrong order."], "values": {"curie_temperature_K": 732, "mean_field_temperature_K": 1220, "curie_weiss_temperature_K": -1570, "model_keeps_the_order": true, "magnon_bandwidth_meV": 483, "spin_wave_stiffness_meV_Å2": 2620, "exchange_stiffness_pJ_per_m": 11, "mean_spins_with_what_they_induce_μB": {"V": 1.21, "Cr": 1.37}, "chief_couplings": [{"pair": "V–Cr", "distance_Å": 2.53, "neighbours": 2, "spins": "opposed", "J_meV": -104.7}, {"pair": "V–Cr", "distance_Å": 4.88, "neighbours": 4, "spins": "opposed", "J_meV": -7.2}, {"pair": "V–Cr", "distance_Å": 5.05, "neighbours": 2, "spins": "opposed", "J_meV": -4.5}, {"pair": "V–V", "distance_Å": 4.12, "neighbours": 4, "spins": "parallel", "J_meV": -2.5}, {"pair": "V–V", "distance_Å": 4.17, "neighbours": 2, "spins": "parallel", "J_meV": -2.3}, {"pair": "V–V", "distance_Å": 4.17, "neighbours": 2, "spins": "parallel", "J_meV": 1.8}, {"pair": "Cr–Cr", "distance_Å": 4.17, "neighbours": 4, "spins": "parallel", "J_meV": -21.8}]}, "structure": {"cell": {"a": 4.167, "c": 6.041}, "sites": [["V", "2g", 0, 0.5, 0.2381], ["Cr", "1a", 0, 0, 0], ["Ni", "1c", 0.5, 0.5, 0.5], ["Ir", "1b", 0.5, 0.5, 0], ["Ir", "1d", 0, 0, 0.5], ["Al", "2g", 0, 0.5, 0.7391]], "relaxed_in": "r²SCAN", "starting_structure": "a calculated one from the Open Quantum Materials Database"}, "ground_state": {"method": "r²SCAN", "program": "dft", "energy_above_hull_meV_per_atom": 54, "magnetic_order": "ferrimagnetic"}, "notes_on_the_results": {"notes": ["In this calculation it is a metal. The moments on Ni (0.62 μB) and Ir2 (0.14 μB) count as induced, and not as spins. Induced moments are by Hirshfeld's partitioning.", "All of one atom's couplings add up to: V +271, Cr +392 meV. In such a sum each counts as positive where it favours this order. The model fades them out between 12 and 24 Å, and each sum is of the faded ones, though the chief couplings are given whole. In the model, parallel spins lie 349 meV per spin above this order, with the structure held.", "In the model this order is stable against every small turn, so no spiral, canting or other order lies lower.", "The magnons are from linear spin-wave theory without anisotropy. Their stiffness is the geometric mean of three principal values that run from 1600 to 3400 meV Å². The higher magnons would be broadened by the electrons' spin flips.", "The response is on a k-mesh of 864 points, with a smearing of 0.1 eV.", "A metal's distant couplings converge slowly. In our test on 142 metals of up to 16 atoms, by the force theorem, a k-mesh 1.5 times as fine, with the couplings faded out by 36 Å, changed the mean-field temperature by a median 1%. It changed those stiffnesses and magnon speeds that we would give as values by a median 3%, and one in ten by over 14%, and it reversed the order's stability against small turns in 9 of the metals."]}, "run_times": {"this_property": ["r²SCAN single point (8 atoms, 150 k-points, spin-polarised, light settings): 13 s on 4 vCPUs (AMD EPYC).", "r²SCAN single point with exchange couplings (8 atoms, 864 k-points, spin-polarised): 22 min on 8 vCPUs (Intel Xeon).", "UppASD, classical Heisenberg Monte Carlo temperature scan with the model's ground state and spin waves (3 spins and 2,471 couplings per cell, supercells of some thousands of spins): 5.9 min on 4 vCPUs (AMD EPYC).", "Together these used 3.4 vCPU-hours."]}}